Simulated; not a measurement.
{"formula": "Cu2ZnIn2S5", "space_group": "Cm", "property": "point defect", "of": {"defect": "Li on Zn's site"}, "method": {"name": "HSE06 supercell at one k-point, with the atoms held where r²SCAN left them after a search in PBEsol, and corrected for its size", "program": "VASP 6.6.1, with our DFT code for the band gap and the permittivities, our DFT code for the step to the valence-band top, and pydefect 0.10.1 for the correction", "known_error": "Only two deep acceptors' levels were checked, which were 0.06 and 0.13 eV deeper than measured. Any check of this hybrid's levels against measurement, here or in the notes, used r²SCAN's step from the supercell's highest filled level to the valence-band top. None was repeated with the hybrid's own step, which is used here. That step is calculated in our DFT code, and is taken to be the same in VASP."}, "notes": ["Charges from +1 to −1 were calculated, in a supercell of 50 atoms whose images lie 9.5 Å apart. There, at one mean-value k-point, away from Γ, VASP relaxed eight defect structures with PBEsol, and then, with r²SCAN, the best at each charge that the defect held. A relaxation stops, often at its first step in the second functional, once it is predicted to gain under 4 meV more in the first or 8 meV in the second, and that gain is counted. One that runs out of steps may have up to 50 meV left. The size correction (after Kumagai and Oba) uses a static permittivity of 10.5 to 10.9 by axis, from our DFT code's perturbation theory with r²SCAN. That functional gives this crystal a direct gap of only 0.32 eV, so the permittivity is a rough one, from a coarse k-mesh that avoids the points of high symmetry.", "Only the nearest neighbours are listed, so longer bonds may be left out.", "The remaining notes are on the crystal's structure and ground state.", "r²SCAN puts Cu's and Ag's filled d levels too high, so such a compound's gap is typically 0.6 to 1.1 eV too narrow, and can close."], "structure": {"cell": {"a": 20.263, "b": 3.91, "c": 5.477, "beta": 105.68}, "sites": [["Cu", "2a", 0, 0, 0], ["Cu", "2a", 0.1998, 0, 0.2017], ["Zn", "2a", 0.4062, 0, 0.4154], ["In", "2a", 0.5965, 0, 0.6031], ["In", "2a", 0.8025, 0, 0.8183], ["S", "2a", 0.1005, 0, 0.3269], ["S", "2a", 0.3004, 0, 0.5311], ["S", "2a", 0.4963, 0, 0.7749], ["S", "2a", 0.7001, 0, 0.98], ["S", "2a", 0.9073, 0, 0.1755]], "relaxed_in": "r²SCAN", "starting_structure": "a calculated one from the Materials Project"}, "values": {"host_band_gap_eV": 1.16, "stable_charges": [0, -1], "transition_levels": [{"charges": "0/-1", "above_valence_band_eV": 0.06, "below_conduction_band_eV": 1.1}]}, "ground_state": {"method": "r²SCAN", "program": "our DFT code", "energy_above_hull_meV_per_atom": 12, "magnetic_order": "none"}, "notes_on_the_results": {"notes": ["VASP then ran HSE06 on two of the defect's structures and on the perfect cell, with the atoms held. Those are the states that were stable in r²SCAN or might become so, and the hybrid hasn't tested any other charge. The valence-band top is the perfect cell's highest level, moved by HSE06's own step from its k-point to the true top, and the gap of 1.2 eV is HSE06's by our DFT code. The step from the perfect cell's highest filled level to the valence-band top is 0.40 eV, by two HSE06 runs in our DFT code on r²SCAN's structures: the perfect supercell at its one k-point, and the crystal's own cell on a k-mesh. Having only one k-point shifts that level, usually downwards through the exact exchange, and counting the step from it cancels that error.", "As the Fermi level rises through the gap, the defect's charge goes from 0 to −1. (0/−1) lies 0.06 eV above the valence-band top and 1.10 eV below the conduction-band bottom. No positive state was found to be stable in the gap.", "Counting from the valence-band top, the study from r²SCAN's energies, in the same gap, has (0/−1) at 0.52 eV.", "At a charge of −1, it has 4 S at 2.34 to 2.44 Å, where Zn had 4 S at 2.29 to 2.39 Å. At a charge of 0, with one unpaired electron and 65% of the atoms' spin on three Cu and one S, it has 4 S at 2.36 to 2.43 Å, where Zn had 4 S at 2.29 to 2.39 Å."]}, "run_times": {"this_property": ["Our DFT code, r²SCAN single point (10 atoms, 48 k-points): 11 s on 4 vCPUs (Intel Xeon 6975P-C).", "Our DFT code, HSE06 single point (10 atoms, 100 k-points): 2.9 min on 16 vCPUs (AMD EPYC).", "Our DFT code, r²SCAN single point with band energies (10 atoms, 100 k-points, bands at 4 k-points): 15 s on 4 vCPUs (AMD EPYC).", "Our DFT code, r²SCAN DFPT permittivity and Born charges with their ground state (10 atoms, 48 k-points): 2.2 min on 16 vCPUs (AMD EPYC).", "Our DFT code, r²SCAN DFPT Γ-point phonons with their ground state (10 atoms, 48 k-points): 14 min on 16 vCPUs (AMD EPYC).", "pydefect, finite-size charge corrections, 15 runs: 2 to 3 s each on 4 vCPUs, summing to 32 s.", "Our DFT code, HSE06 single point of the perfect supercell for the step to the valence-band top (50 atoms, 1 k-point): 12 s on 16 vCPUs (Intel Xeon).", "Our DFT code, HSE06 single point with band edges for the step to the valence-band top (10 atoms, 105 k-points): 44 s on 16 vCPUs (Intel Xeon).", "Its runs, timed or not, include those on the perfect crystal, and the semilocal search for the defect's structures."]}}